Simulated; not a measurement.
{"material": "amorphous B₀.₈P₀.₂O₁.₇ on monolayer WS₂", "family": "amorphous insulators on monolayer channels", "design": {"channel": "WS2", "host": "B", "guest": "P", "share": 0.2, "nitrogen": 0}, "what": "one cell of amorphous B₀.₈P₀.₂O₁.₇", "formula": "B37O78P9", "method": "Quenched from the melt with the learned potential PET-MAD, which also gave the vibrations, and relaxed with its cell in r²SCAN (our DFT code). The gap with vibrations is from one snapshot, so its difference from the gap at rest is noisy. A gap is at Γ. It passes over one filled level for every 20 anions, and up to as many empty ones that are spread over fewer than ten atoms. The optical permittivity is from r²SCAN in VASP.", "check_against_measurements": {"summary": "This method failed its check, against 20 barriers for holes by photoemission on MoS₂ and WS₂ of one or more layers. A change of insulator was 1.31 eV off (root mean square), where 0.5 was allowed and predicting no change gives 1.28. The values were 1.0 eV off, and the worst, one each of TiO₂ and ZnO, 2.5 eV. Three changes of channel on silica were 0.95 eV off, against 0.57. Six conduction edges by internal photoemission were from 0.4 eV too low to 1.4 eV too high. These figures are from before hydrogen was tethered to the anions in the melt. The channel's gap, which the barrier for electrons subtracts, is unchecked, as are the density, the permittivity and the bonds.", "properties": {}}, "caveats": ["By our own rule, a cell is partly crystallised if its cations' strongest Bragg peak is over half a perfect crystal's. Glassy ones have 0.15 to 0.4 of it, and some lie between.", "The hybrid's gaps of these glasses can miss those of real films by about 2 eV either way. Silica's is 9.9 eV against a measured 8.9 (Afanas'ev and Stesmans, 2000)."], "quench_ps": 13.8, "partly_crystallised": false, "density_g_cm3": 1.697, "optical_permittivity_zz": 1.969, "gap_ev": {"r2scan": 6.007, "hse06": 7.0, "dielectric_dependent_pbe0": 10.314, "dielectric_dependent_pbe0_with_vibrations": 10.253}, "cations": {"B": {"anions_around": 3.108, "median_bond_angstrom": 1.378}, "P": {"anions_around": 4.0, "median_bond_angstrom": 1.541}}, "largest_force_left_ev_angstrom": 0.239, "structure_from_learned_potential": {"lattice_angstrom": [[12.414, 0.0, 0.0], [0.0, 12.414, 0.0], [0.0, 0.0, 12.414]], "sites_fractional": [["O", 0.2519, 0.0963, 0.3336], ["O", 0.3012, 0.4505, 0.0715], ["P", 0.4457, 0.7864, 0.7442], ["O", 0.7105, 0.1986, 0.9288], ["B", 0.0142, 0.9095, 0.0572], ["O", 0.133, 0.4515, 0.6126], ["O", 0.4397, 0.5942, 0.4753], ["B", 0.7727, 0.261, 0.8617], ["B", 0.5111, 0.6547, 0.4219], ["O", 0.7617, 0.2505, 0.754], ["O", 0.4286, 0.5575, 0.1813], ["O", 0.0046, 0.4838, 0.4622], ["P", 0.8118, 0.9622, 0.0953], ["B", 0.187, 0.4621, 0.3338], ["O", 0.8383, 0.3368, 0.9103], ["B", 0.0571, 0.1504, 0.8424], ["O", 0.2976, 0.4234, 0.881], ["O", 0.385, 0.235, 0.3455], ["O", 0.3291, 0.2474, 0.8178], ["B", 0.0249, 0.7269, 0.5674], ["O", 0.776, 0.4902, 0.1165], ["O", 0.5829, 0.7934, 0.2061], ["O", 0.9035, 0.899, 0.0403], ["B", 0.1868, 0.9464, 0.99], ["O", 0.7674, 0.4303, 0.6886], ["O", 0.3595, 0.9376, 0.3649], ["B", 0.0102, 0.3885, 0.382], ["O", 0.06, 0.6324, 0.8748], ["O", 0.7966, 0.0622, 0.0268], ["O", 0.5965, 0.4874, 0.2202], ["O", 0.9451, 0.4876, 0.9499], ["B", 0.5007, 0.3568, 0.0205], ["B", 0.0033, 0.0803, 0.5467], ["O", 0.2734, 0.4761, 0.266], ["O", 0.7564, 0.8287, 0.2722], ["O", 0.7098, 0.8905, 0.0968], ["B", 0.1123, 0.2256, 0.4636], ["B", 0.148, 0.6772, 0.8207], ["O", 0.5189, 0.5188, 0.6327], ["O", 0.2023, 0.5085, 0.436], ["B", 0.2709, 0.9892, 0.3281], ["O", 0.3355, 0.5756, 0.6303], ["P", 0.8137, 0.688, 0.5893], ["O", 0.1655, 0.784, 0.8412], ["O", 0.0985, 0.1298, 0.5189], ["O", 0.4344, 0.3972, 0.7515], ["B", 0.5701, 0.2084, 0.156], ["O", 0.545, 0.9114, 0.3487], ["B", 0.1258, 0.4021, 0.7094], ["O", 0.1617, 0.1626, 0.8458], ["B", 0.5174, 0.5014, 0.1446], ["O", 0.4753, 0.732, 0.353], ["B", 0.4717, 0.1675, 0.3355], ["B", 0.8224, 0.3239, 0.3375], ["O", 0.2528, 0.9476, 0.9002], ["O", 0.2434, 0.6379, 0.1382], ["O", 0.0771, 0.9378, 0.9726], ["O", 0.1064, 0.6415, 0.5481], ["O", 0.8136, 0.235, 0.4015], ["B", 0.681, 0.8348, 0.1922], ["B", 0.7889, 0.3239, 0.6733], ["O", 0.521, 0.4642, 0.0422], ["O", 0.9333, 0.6766, 0.6241], ["O", 0.193, 0.9272, 0.2794], ["O", 0.0278, 0.2908, 0.446], ["B", 0.1604, 0.9225, 0.1779], ["P", 0.3043, 0.5404, 0.1628], ["O", 0.0575, 0.4457, 0.7894], ["O", 0.9047, 0.1211, 0.5268], ["O", 0.1395, 0.954, 0.7323], ["P", 0.2235, 0.886, 0.7948], ["O", 0.8898, 0.908, 0.382], ["O", 0.6683, 0.4427, 0.464], ["B", 0.5187, 0.4597, 0.7264], ["B", 0.3135, 0.622, 0.7243], ["B", 0.3883, 0.3477, 0.8444], ["O", 0.4793, 0.0817, 0.4058], ["O", 0.3191, 0.8642, 0.7249], ["O", 0.9949, 0.7777, 0.4681], ["O", 0.7325, 0.6754, 0.6724], ["O", 0.4617, 0.3197, 0.9291], ["O", 0.2266, 0.9497, 0.0913], ["O", 0.4779, 0.7696, 0.6319], ["B", 0.2862, 0.194, 0.3736], ["B", 0.0728, 0.9106, 0.648], ["O", 0.172, 0.3068, 0.7226], ["B", 0.7144, 0.4764, 0.7751], ["B", 0.4354, 0.5648, 0.5809], ["O", 0.7359, 0.3513, 0.2675], ["O", 0.009, 0.9784, 0.592], ["O", 0.0543, 0.8931, 0.1565], ["P", 0.7231, 0.4681, 0.2189], ["O", 0.3816, 0.6811, 0.788], ["O", 0.5177, 0.2892, 0.1084], ["O", 0.8377, 0.2925, 0.5817], ["O", 0.6518, 0.1492, 0.1076], ["O", 0.1409, 0.4782, 0.9753], ["O", 0.8441, 0.9881, 0.2131], ["O", 0.9595, 0.1384, 0.8456], ["O", 0.9103, 0.3856, 0.3278], ["B", 0.5327, 0.8104, 0.3051], ["B", 0.8468, 0.4453, 0.9075], ["B", 0.8583, 0.219, 0.5019], ["O", 0.8111, 0.7979, 0.5207], ["B", 0.8996, 0.8265, 0.4587], ["O", 0.4982, 0.8421, 0.833], ["O", 0.077, 0.8036, 0.6394], ["O", 0.7556, 0.5511, 0.3123], ["O", 0.0976, 0.4104, 0.3068], ["O", 0.2151, 0.254, 0.4306], ["O", 0.2082, 0.6111, 0.7619], ["O", 0.623, 0.6444, 0.4302], ["B", 0.8306, 0.907, 0.294], ["B", 0.2526, 0.4502, 0.9722], ["O", 0.6079, 0.4702, 0.7916], ["O", 0.5475, 0.1738, 0.2574], ["B", 0.715, 0.144, 0.0208], ["P", 0.0521, 0.5088, 0.896], ["B", 0.2264, 0.2416, 0.7954], ["B", 0.4621, 0.9774, 0.3771], ["P", 0.1066, 0.5249, 0.5147], ["P", 0.7056, 0.549, 0.4324], ["O", 0.8042, 0.5991, 0.4944], ["O", 0.7795, 0.5135, 0.8587]]}, "structure_after_r2scan": {"lattice_angstrom": [[12.778, -0.011, 0.224], [-0.011, 12.746, 0.977], [0.224, 0.977, 11.651]], "sites_fractional": [["O", 0.2263, 0.0918, 0.3427], ["O", 0.3133, 0.4132, 0.1085], ["P", 0.4241, 0.8206, 0.6547], ["O", 0.6791, 0.2411, 0.9789], ["B", 0.981, 0.9181, 0.0385], ["O", 0.1013, 0.5179, 0.6344], ["O", 0.4766, 0.5261, 0.4705], ["B", 0.7506, 0.2994, 0.9004], ["B", 0.5167, 0.6121, 0.4004], ["O", 0.7533, 0.2832, 0.7892], ["O", 0.455, 0.528, 0.1653], ["O", 0.0077, 0.4963, 0.4555], ["P", 0.7798, 0.9667, 0.0677], ["B", 0.2017, 0.4919, 0.3378], ["O", 0.8196, 0.3594, 0.9485], ["B", 0.1888, 0.1505, 0.8452], ["O", 0.2981, 0.3995, 0.9072], ["O", 0.3831, 0.1803, 0.3788], ["O", 0.3881, 0.3266, 0.7614], ["B", 0.0072, 0.7451, 0.5447], ["O", 0.8042, 0.523, 0.0855], ["O", 0.5469, 0.802, 0.1954], ["O", 0.8751, 0.922, 0.0082], ["B", 0.1548, 0.9387, 0.9775], ["O", 0.7982, 0.4538, 0.6844], ["O", 0.2689, 0.9055, 0.3941], ["B", 0.0302, 0.4048, 0.3836], ["O", 0.0988, 0.6001, 0.8854], ["O", 0.7497, 0.0689, 0.989], ["O", 0.6284, 0.4998, 0.1973], ["O", 0.9664, 0.4627, 0.9706], ["B", 0.4946, 0.3091, 0.0529], ["B", 0.9952, 0.0829, 0.5665], ["O", 0.2934, 0.5157, 0.2745], ["O", 0.6894, 0.8656, 0.29], ["O", 0.6916, 0.8832, 0.0833], ["B", 0.1163, 0.2299, 0.4746], ["B", 0.1845, 0.652, 0.8257], ["O", 0.5523, 0.5072, 0.6533], ["O", 0.1991, 0.5375, 0.4403], ["B", 0.2133, 0.986, 0.3406], ["O", 0.3722, 0.5553, 0.6303], ["P", 0.8117, 0.6757, 0.585], ["O", 0.1916, 0.758, 0.8314], ["O", 0.0901, 0.1299, 0.534], ["O", 0.4702, 0.4685, 0.8416], ["B", 0.5403, 0.1421, 0.1905], ["O", 0.4421, 0.8735, 0.3321], ["B", 0.1452, 0.4379, 0.7085], ["O", 0.25, 0.2009, 0.7657], ["B", 0.5429, 0.4718, 0.14], ["O", 0.4545, 0.6866, 0.3452], ["B", 0.4406, 0.0886, 0.3777], ["B", 0.8517, 0.3431, 0.3376], ["O", 0.2356, 0.9257, 0.8944], ["O", 0.2935, 0.6116, 0.0637], ["O", 0.0542, 0.9078, 0.9545], ["O", 0.0787, 0.6762, 0.4874], ["O", 0.8347, 0.2566, 0.4191], ["B", 0.6385, 0.8499, 0.1925], ["B", 0.798, 0.348, 0.692], ["O", 0.5458, 0.4008, 0.069], ["O", 0.927, 0.672, 0.6144], ["O", 0.1267, 0.9628, 0.28], ["O", 0.0453, 0.3087, 0.4655], ["B", 0.1083, 0.9449, 0.1745], ["P", 0.3348, 0.5247, 0.1465], ["O", 0.0957, 0.4191, 0.8193], ["O", 0.9035, 0.1338, 0.5693], ["O", 0.1409, 0.9309, 0.7112], ["P", 0.2251, 0.873, 0.7862], ["O", 0.8278, 0.9369, 0.3857], ["O", 0.6997, 0.4451, 0.4672], ["B", 0.5592, 0.4876, 0.7737], ["B", 0.3453, 0.6189, 0.706], ["B", 0.4084, 0.3738, 0.8666], ["O", 0.4128, 0.0021, 0.4544], ["O", 0.3305, 0.8853, 0.7212], ["O", 0.9583, 0.8184, 0.4576], ["O", 0.7393, 0.6314, 0.6839], ["O", 0.4498, 0.2944, 0.9555], ["O", 0.1842, 0.9453, 0.087], ["O", 0.3824, 0.8179, 0.5349], ["B", 0.2769, 0.1694, 0.3877], ["B", 0.0635, 0.899, 0.6379], ["O", 0.2215, 0.3761, 0.6788], ["B", 0.7544, 0.521, 0.7624], ["B", 0.468, 0.5264, 0.5877], ["O", 0.7699, 0.3725, 0.2596], ["O", 0.9933, 0.9733, 0.5983], ["O", 0.0044, 0.9275, 0.1476], ["P", 0.7506, 0.4874, 0.197], ["O", 0.4027, 0.7056, 0.7241], ["O", 0.49, 0.2309, 0.1491], ["O", 0.845, 0.3009, 0.6079], ["O", 0.6157, 0.0979, 0.1222], ["O", 0.1496, 0.4359, 0.0196], ["O", 0.8066, 0.9943, 0.1871], ["O", 0.1302, 0.0987, 0.9194], ["O", 0.9399, 0.4008, 0.317], ["B", 0.4789, 0.7887, 0.2947], ["B", 0.8621, 0.4587, 0.9244], ["B", 0.8647, 0.2336, 0.532], ["O", 0.7839, 0.7936, 0.5381], ["B", 0.8596, 0.8512, 0.4622], ["O", 0.5245, 0.865, 0.6745], ["O", 0.0659, 0.7974, 0.6228], ["O", 0.7768, 0.5651, 0.2886], ["O", 0.1225, 0.4363, 0.3085], ["O", 0.2178, 0.2442, 0.4323], ["O", 0.2498, 0.5979, 0.7656], ["O", 0.6256, 0.6321, 0.3932], ["B", 0.7723, 0.9316, 0.2925], ["B", 0.2587, 0.4154, 0.0077], ["O", 0.6552, 0.4899, 0.8184], ["O", 0.5226, 0.0861, 0.2979], ["B", 0.6762, 0.141, 0.0298], ["P", 0.0762, 0.4792, 0.9224], ["B", 0.2912, 0.3057, 0.7377], ["B", 0.3774, 0.903, 0.4263], ["P", 0.0932, 0.5573, 0.5019], ["P", 0.7198, 0.5538, 0.4142], ["O", 0.8017, 0.6196, 0.4743], ["O", 0.8323, 0.5382, 0.8455]]}, "run_times": ["r²SCAN and HSE06 on the channel in our DFT code, 2 runs (3 to 12 atoms): 22 to 28 s each on 16 vCPUs (AMD EPYC, Intel Xeon).", "melt, quench and vibrations of the glass with PET-MAD, 6 runs (124 atoms): 1,064 to 1,942 s each on 4 vCPUs (Intel Xeon).", "r²SCAN relaxation of the glass in our DFT code, 6 runs (124 atoms): 402 to 714 s each on 16 vCPUs (AMD EPYC).", "levels of the glass in our DFT code, once with HSE06 and twice with dielectric-dependent PBE0, 6 runs (124 atoms): 261 to 465 s each on 16 vCPUs (AMD EPYC, Intel Xeon).", "melt and quench of the film with PET-MAD, 16 runs (147 atoms): 931 to 3,254 s each on 4 vCPUs (AMD EPYC, Intel Xeon).", "relaxation of the sheet on the film with PET-MAD and D3, 16 runs (183 atoms): 341 to 824 s each on 4 vCPUs (AMD EPYC, Intel Xeon).", "r²SCAN+rVV10 relaxation of the stack in our DFT code, 16 runs (183 atoms): 63 to 159 s each on 16 vCPUs (AMD EPYC)."]}